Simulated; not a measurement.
{"formula": "Ni2VS4", "space_group": "Imma", "property": "magnetocrystalline anisotropy and orbital moments", "method": {"name": "r²SCAN with spin–orbit coupling, in the projected form, by second variation, summed by tetrahedra, without the spins' canting", "program": "dft", "known_error": "On 20 ferromagnetic metals in our tests, given their measured structures and orders, it had the measured easy direction for 16 and the anisotropy constant within a factor of two for 10, but another order can reverse its sign. r²SCAN has no unique form for spins that can tilt. On 60 random magnets with small cells, in the DFT code but with smearing, older PAW data and coarser k-meshes, the spin–orbit part in its multicollinear form, which we trust less, differed from the projected form's by a median of 21%, and had the other sign for 6."}, "notes": ["The anisotropy is for 0 K, and includes the dipolar energy. We haven't tested the orbital moments against measurements.", "The remaining notes are on the crystal's structure and ground state.", "Without a U, r²SCAN can turn an insulating sulfide or selenide with moments into a metal, as r²SCAN did GaV₄S₈ in our tests, though most such metals had no gap in HSE06 either.", "r²SCAN can give a metal moments that are too large, or that the real one lacks, and can choose the wrong order."], "structure": {"cell": {"a": 6.628, "b": 6.942, "c": 9.7}, "sites": [["Ni", "4a", 0, 0, 0], ["Ni", "4e", 0, 0.25, 0.6278], ["V", "4c", 0.25, 0.25, 0.25], ["S", "8h", 0, 0.0068, 0.2417], ["S", "8i", 0.2371, 0.25, 0.0043]], "relaxed_in": "r²SCAN", "starting_structure": "a calculated one from the Alexandria database"}, "values": {"anisotropy_constant_MJ_per_m3": 0.2, "anisotropy_energy_meV_per_magnetic_atom": 0.048, "easy_axis": "c", "hard_axis": "b", "direction_is_clear_of_the_k_point_error": true, "spin_magnetisation_T": 0.12, "orbital_moments_μB": {"spins along c": {"Ni1": 0.048, "Ni2": 0.073, "V": -0.02, "S2": 0.002}, "spins along a": {"Ni1": 0.046, "Ni2": 0.068, "V": -0.025, "S2": 0.002}}}, "ground_state": {"method": "r²SCAN", "program": "dft", "energy_above_hull_meV_per_atom": 19, "magnetic_order": "ferrimagnetic"}, "notes_on_the_results": {"notes": ["In the calculated order, spins are parallel out to 3.47 Å, and opposed in all of the Ni1–Ni2 pairs at 3.94 Å and in all at 4.01 Å. An element's sites are numbered as they come in the structure. The real crystal's pattern can be another.", "Spin–orbit coupling is added to the collinear state by second variation. In r²SCAN the spin moments within atomic spheres are Ni1 0.84, Ni2 −0.92, V 1.38, S1 −0.09, S2 −0.07 μB. The magnetic atoms are taken to be those of Ni1, Ni2 and V.", "The easiest direction is c. Spins along a cost 0.048 meV per magnetic atom more, and along b, the hardest, 0.053. The barrier between the first two is K = 0.205 MJ/m³, to within about 0.010 from the k-points and how they are summed.", "In meV per magnetic atom, the energy along a less that along c is made of +0.045 from spin–orbit coupling in second variation with smearing, +0.004 from removing the smearing and −0.002 from the dipolar fields between the atoms (without a sample's shape). Half the change in each element's spin–orbit energy is Ni +0.036, V +0.000, S +0.008. That splits what two elements cause together equally between them, and would add up to the first part if second order were exact.", "Orbital moments are means over a site's atoms, projected on orthogonalised (Löwdin) atomic orbitals, in second variation, and positive where parallel to the atom's spin.", "The anisotropy field 2|K|/M would be 4.4 T and the hardness 4.29, but no field, magnetic hardness or energy product is given as a value where μ₀M is under 0.2 T.", "The dipolar part is summed over the spin density of the run without spin–orbit coupling. It leaves out each atom's field on itself, taking an atom to be all the points that lie nearest to it.", "In its projected form, r²SCAN sees the spin density only along the direction that is being tested, so a tilt of the spins away from that direction has no exchange field. Symmetry lets the spins cant when they lie along some of these directions. The projected form leaves out the energy of that canting, which can exceed the whole anisotropy, and reverse its sign.", "The finest k-mesh has 1,728 points. The directions' energies are summed on it by tetrahedra, which have no smearing but converge more slowly with the k-mesh. The density, the spin and orbital moments and the elements' shares have a Gaussian smearing of 0.1 eV. The PAW data and the cutoff, of 528 eV, are the defaults of the DFT code."]}, "run_times": {"this_property": ["r²SCAN single point (14 atoms, 6×6×6 k-mesh, spin-polarised): 90 s on 4 vCPUs (Intel Xeon).", "NumPy and SciPy, dipolar sum over the spin density: 22 s on 4 vCPUs (Intel Xeon).", "r²SCAN single point with force-theorem magnetic anisotropy, continued from the converged state (14 atoms, 6×6×6 k-mesh, 12×12×12 k-mesh for the non-self-consistent bands, spin-polarised): 11 min on 4 vCPUs (Intel Xeon).", "Together these used 51 vCPU-minutes."]}}